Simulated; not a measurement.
{"formula": "Ni3Au2Al2", "space_group": "R-3m", "property": "relaxed structure and formation energy", "method": {"name": "r²SCAN", "program": "our DFT code", "known_error": "On alloys and other crystals with few anions or none in our tests, it missed measured formation enthalpies by 0.05 eV per atom and volumes by 1.5% on average. Its competing phases and elements may have used any of our builds. Put on one zero, their energies agreed within 0.13 meV per atom in nine of ten, but about one magnetic run in fifty ended in another state."}, "notes": ["A learned potential took the relaxation's first steps, and DFT finished it. No distortion of lower symmetry was looked for, except any that an order of spins or orbitals brings, so the crystal may be unstable against one.", "The values with spin–orbit coupling rest on a further run, with no atom moved. All the others leave it out. In our tests on six compounds, our DFT code and VASP differed by 0.01 eV per atom on average in the coupling's effect on the formation energy.", "The hull is built from a list of measured and predicted phases of these elements, in the same method. Most of those were relaxed by a learned potential and then loosely by DFT, which in a few left the potential's cell as it was.", "In our tests the cohesive energies of 22 transition metals missed by 0.4 eV per atom on average, and a compound carries its elements' errors in proportion.", "The states at the Fermi level are averaged over about 0.1 eV.", "A label such as Ni1 counts that element's sites, in the structure's order.", "The formation energy is relative to ferromagnetic fcc Ni, fcc Au and fcc Al.", "Our list of phases has no other structure of this formula, so none was compared."], "values": {"formation_energy_eV_per_atom": -0.317, "energy_above_hull_meV_per_atom": 99, "cohesive_energy_eV_per_atom": 4.32, "band_gap_eV": 0.0, "states_at_fermi_level_per_eV_per_atom": 0.49, "unenhanced_sommerfeld_coefficient_mJ_per_K2_per_mol_of_atoms": 1.17, "density_g_per_cm3": 10.73, "volume_Å3_per_atom": 13.79, "magnetic_order": "none", "formation_energy_with_spin_orbit_eV_per_atom": -0.33, "band_gap_with_spin_orbit_eV": 0.0, "states_at_fermi_level_with_spin_orbit_per_eV_per_atom": 0.5, "dimensions_of_bonding": 3, "is_polar": false, "nearest_neighbours_Å": {"Ni–Al": 2.37, "Ni–Au": 2.6}, "neighbours": {"Ni1": "6 Al at 2.57 Å, 2 Au at 2.60 Å and 6 Ni at 2.73 Å", "Ni2": "4 Al (3 at 2.37 and 1 at 2.43 Å), 4 Au (3 at 2.64 and 1 at 2.75 Å) and 3 Ni at 2.73 Å", "Au": "5 Ni (1 at 2.60, 3 at 2.64 and 1 at 2.75 Å), 3 Au at 2.81 Å and 3 Al at 2.82 Å", "Al": "7 Ni (3 at 2.37, 1 at 2.43 and 3 at 2.57 Å) and 3 Au at 2.82 Å"}, "shortest_distances_of_other_pairs_Å": {"Al–Al": 3.13}, "lowest_mixture_of_other_formulas": [{"formula": "Ni5Al3", "space_group": "Cmmm", "share_of_atoms": 0.571, "formation_energy_eV_per_atom": -0.559, "structure_is_from": "the Materials Project"}, {"formula": "Au", "share_of_atoms": 0.286}, {"formula": "NiAl", "space_group": "Pm-3m", "share_of_atoms": 0.143, "formation_energy_eV_per_atom": -0.676, "structure_is_from": "the Materials Project"}], "energy_above_that_mixture_meV_per_atom": 99}, "structure": {"cell": {"a": 4.066, "c": 20.228}, "sites": [["Ni", "3a", 0, 0, 0], ["Ni", "6c", 0, 0, 0.2646], ["Au", "6c", 0, 0, 0.1285], ["Al", "6c", 0, 0, 0.3846]], "relaxed_in": "r²SCAN", "before_relaxation": {"source": "a calculated one from the Alexandria database", "space_group": "R-3m", "cell": {"a": 4.118, "c": 20.371}, "sites": [["Ni", "3a", 0, 0, 0], ["Ni", "6c", 0, 0, 0.2665], ["Au", "6c", 0, 0, 0.1287], ["Al", "6c", 0, 0, 0.387]]}}, "notes_on_the_results": {"notes": ["No lower state came from starting with parallel or opposed spins."]}, "run_times": {"relaxation_and_ground_state": ["The learned potential PET-OMat, first guess at the structure, which DFT may not use (7 atoms): 11 s on 4 vCPUs (AMD EPYC).", "Our DFT code, r²SCAN single point, 10 runs: from 5 s (7 atoms, 392 k-points, light settings) to 19 s (14 atoms, 196 k-points, spin-polarised, light settings) on 4 vCPUs (AMD EPYC), summing to 2.0 min.", "Our DFT code, r²SCAN single point (14 atoms, 196 k-points, spin-polarised, light settings): 14 s on 16 vCPUs (AMD EPYC).", "Our DFT code, r²SCAN relaxation (7 atoms, 500 k-points, 6 steps): 14 s on 4 vCPUs (AMD EPYC).", "Our DFT code, r²SCAN single point with band energies (7 atoms, 500 k-points, bands at 213 k-points): 14 s on 4 vCPUs (AMD EPYC).", "Our DFT code, r²SCAN single point with density of states (7 atoms, 196 k-points, 1,568-point k-mesh for the density of states): 10 s on 4 vCPUs (AMD EPYC).", "Our DFT code, r²SCAN+SOC single point with density of states (7 atoms, 196 k-points, 1,568-point k-mesh for the density of states): 16 s on 16 vCPUs (AMD EPYC).", "Together these used 19 vCPU-minutes."]}}